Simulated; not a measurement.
{"formula": "KTaF6", "space_group": "Fm-3m", "property": "refractive index and optical absorption", "method": {"name": "r²SCAN by independent particles, moved to HSE06's gap, without excitons, local fields, phonons or spin–orbit coupling", "program": "dft", "known_error": "In our tests on 54 crystals with direct gaps over 1.2 eV, it missed the refractive index measured below the gap by 3% on average, while Abbe numbers were about a quarter too high, and absorption near the edge was often only half the measured."}, "notes": ["The onsets share the error of HSE06's gap. We have no test on such crystals, and in our tests on other compounds of early transition metals HSE06 was usually wider than the measured gap, mostly an edge of absorption, by 0.4 to 1.0 eV.", "The remaining notes are on the crystal's structure and ground state.", "The gap of a halide in r²SCAN is typically 25 to 35% too narrow, by our tests.", "With spin–orbit coupling a gap in r²SCAN is usually too narrow, so it needn't be nearer the real one than the gap without."], "caution": "Some of these results are doubtful; see the notes after them.", "structure": {"cell": {"a": 9.101}, "sites": [["K", "4a", 0, 0, 0], ["Ta", "4b", 0.5, 0.5, 0.5], ["F", "24e", 0.2905, 0, 0]], "relaxed_in": "r²SCAN", "starting_structure": "a guess, made by putting other elements into another crystal's structure, and relaxing or resizing it with learned potentials"}, "values": {"refractive_index_at_long_wavelengths": 1.33, "electronic_permittivity": 1.78, "refractive_index_at_589_nm": 1.34, "abbe_number": 70, "onset_of_direct_absorption_at_1_per_μm_eV": 9.24, "onset_above_band_gap_eV": 0.46, "onset_of_direct_absorption_at_10_per_μm_eV": 9.27, "direct_absorption_at_589_nm_per_μm": 0, "efficiency_of_an_ideal_solar_cell_0.5_μm_thick_by_direct_absorption_percent": 0.0}, "ground_state": {"method": "r²SCAN", "program": "dft", "energy_above_hull_meV_per_atom": 13, "magnetic_order": "none"}, "notes_on_the_results": {"notes": ["Every transition is moved up by 1.53 eV, which makes the least direct gap 8.79 eV, as in HSE06. That is also its band gap.", "The transition across r²SCAN's least direct gap, at Γ, is forbidden or nearly so: its Kane energy 2|p|²/m is under 0.01 eV. The first transition at that point whose mean Kane energy is 1 eV or more lies 0.51 eV higher.", "Direct absorption that is under 1 per μm, but can still matter in a thick piece, begins at the least direct gap of 8.79 eV.", "Up to 16 eV, the mean ε₂, smoothed by 0.1 eV, has peaks of 9.2 at 9.4 eV, 1.6 at 10.0 eV, 3.4 at 14.2 eV and 3.0 at 14.7 eV.", "Spin–orbit coupling, which is left out, narrows the least direct gap by 0.15 eV, and may move the onsets by as much.", "The remaining notes are on the crystal's structure and ground state.", "The crystal's relaxation began in space group R-3 with 8 atoms in the primitive cell, and ended within 0.03 Å of the higher symmetry of space group Fm-3m.", "The crystal lies 13 meV per atom above another structure of this formula, one from the Materials Project in space group P4_2/mcm."]}, "run_times": {"this_property": ["HSE06 single point with band energies (8 atoms, 3×3×3 k-mesh, bands at 3 k-points): 6 s on 16 vCPUs (AMD EPYC).", "r²SCAN single point with independent-particle optics (8 atoms, 98 k-points, 78 bands, k·p interpolation between the k-points): 23 s on 4 vCPUs (Intel Xeon).", "r²SCAN single point with independent-particle optics (8 atoms, 98 k-points, 1 k-point for the optics, 31 empty bands): 8 s on 4 vCPUs (Intel Xeon).", "Together these used 3.7 vCPU-minutes."]}}